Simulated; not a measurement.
{"material": "amorphous B₀.₉Hf₀.₁O₀.₉₄N₀.₄ on 4H-SiC", "family": "amorphous insulators on GaN and silicon carbide", "design": {"channel": "4H-SiC", "host": "B", "guest": "Hf", "share": 0.1, "nitrogen": 0.3}, "what": "one cell of amorphous B₀.₉Hf₀.₁O₀.₉₄N₀.₄", "formula": "Hf6B51N23O54", "method": "Quenched from the melt with the learned potential PET-MAD, which also gave the vibrations, and relaxed with its cell in r²SCAN (our DFT code). The gap with vibrations is from one snapshot, so its difference from the gap at rest is noisy. A gap is at Γ. It passes over one filled level for every 20 anions, and up to as many empty ones that are spread over fewer than ten atoms. The optical permittivity is from r²SCAN in VASP.", "check_against_measurements": {"summary": "Barriers for holes were compared with 18 photoemission values from three groups, mostly of simple oxides on GaN. A change of insulator within one group's values was 0.63 eV off, against 1.03 eV for predicting no change, but among the metal oxides alone it was hardly better than predicting no change. Barriers for electrons failed the same check (1.6 eV off, no better than no change), and oxynitrides, the interface's own dipole and the other properties are unchecked.", "properties": {"barrier for holes": {"bar": "missed, with an error in a change of 0.63 eV, where 0.5 was allowed and predicting no change gives 1.03", "least_change_taken_as_resolved": "0.65 eV"}}, "failed": {"barrier for electrons": "an error in a change of 1.63 eV, against a bar of 0.50 and 1.60 for predicting no change"}}, "known_limit": "Against 12 measured cases on GaN and SiC, ten of this method's conduction edges were within about 0.8 eV, as often high as low. MgO's was about 3 eV too low, and that of an oxide of Al and Ti 1.5 eV too high. So a change in the barrier for electrons between insulators was no better than predicting none.", "caveats": ["By our own rule, a cell is partly crystallised if its cations' strongest Bragg peak is over half a perfect crystal's. Glassy ones have 0.15 to 0.4 of it, and some lie between.", "The hybrid's gaps of these glasses can miss those of real films by about 2 eV either way. Silica's is 9.9 eV against a measured 8.9 (Afanas'ev and Stesmans, 2000), and MgO's barriers on GaN are 2.3 eV for holes and 0.1 for electrons, against a measured 1.2 and 2.8 (Supardan and colleagues, 2019)."], "quench_ps": 14.4, "partly_crystallised": false, "density_g_cm3": 2.892, "optical_permittivity_zz": 2.773, "gap_ev": {"r2scan": 4.857, "hse06": 5.638, "dielectric_dependent_pbe0": 7.43, "dielectric_dependent_pbe0_with_vibrations": 7.156}, "cations": {"B": {"anions_around": 2.98, "median_bond_angstrom": 1.385}, "Hf": {"anions_around": 6.167, "median_bond_angstrom": 2.119}}, "largest_force_left_ev_angstrom": 0.216, "structure_from_learned_potential": {"lattice_angstrom": [[11.829, 0.0, 0.0], [0.0, 11.829, 0.0], [0.0, 0.0, 11.829]], "sites_fractional": [["O", 0.1188, 0.9052, 0.3035], ["O", 0.6286, 0.1232, 0.241], ["N", 0.2024, 0.6232, 0.4709], ["B", 0.9733, 0.6247, 0.2509], ["O", 0.5178, 0.0996, 0.4061], ["B", 0.4342, 0.6823, 0.5814], ["B", 0.7669, 0.8033, 0.8994], ["O", 0.7103, 0.6453, 0.3726], ["O", 0.0318, 0.5249, 0.2651], ["O", 0.9604, 0.6361, 0.9094], ["O", 0.0273, 0.1399, 0.2571], ["B", 0.235, 0.5981, 0.3542], ["B", 0.2457, 0.1023, 0.1056], ["O", 0.2846, 0.1293, 0.2042], ["B", 0.234, 0.7331, 0.5176], ["B", 0.1774, 0.5206, 0.5407], ["O", 0.525, 0.9594, 0.7664], ["B", 0.1495, 0.1075, 0.9085], ["N", 0.5068, 0.5111, 0.1033], ["B", 0.7205, 0.7598, 0.3767], ["B", 0.7146, 0.9683, 0.9935], ["O", 0.6422, 0.0723, 0.562], ["O", 0.0412, 0.6485, 0.7274], ["O", 0.5143, 0.771, 0.0573], ["O", 0.2548, 0.4889, 0.3217], ["B", 0.3118, 0.3426, 0.5057], ["N", 0.8146, 0.8239, 0.3422], ["O", 0.6404, 0.3795, 0.2051], ["B", 0.3835, 0.3786, 0.7588], ["O", 0.3641, 0.4939, 0.7593], ["O", 0.3205, 0.4657, 0.0402], ["O", 0.5207, 0.2899, 0.9713], ["B", 0.2002, 0.308, 0.8556], ["Hf", 0.2729, 0.8424, 0.2829], ["B", 0.7833, 0.1666, 0.0525], ["O", 0.8241, 0.1473, 0.5737], ["O", 0.9125, 0.6379, 0.1546], ["N", 0.8621, 0.8951, 0.6358], ["Hf", 0.8536, 0.5755, 0.0156], ["B", 0.2379, 0.1542, 0.3096], ["Hf", 0.6325, 0.3047, 0.8399], ["Hf", 0.746, 0.9705, 0.2695], ["B", 0.0683, 0.452, 0.1834], ["N", 0.7539, 0.2457, 0.9672], ["O", 0.7599, 0.7981, 0.7863], ["B", 0.0742, 0.245, 0.2563], ["B", 0.4025, 0.454, 0.1204], ["N", 0.8831, 0.1929, 0.1209], ["O", 0.2501, 0.4318, 0.5437], ["N", 0.4388, 0.8605, 0.3373], ["N", 0.6018, 0.9284, 0.9547], ["N", 0.9933, 0.8603, 0.4603], ["B", 0.7429, 0.6107, 0.6241], ["O", 0.4893, 0.6143, 0.6538], ["B", 0.0208, 0.6982, 0.8321], ["N", 0.3181, 0.7234, 0.6125], ["B", 0.9258, 0.7943, 0.3767], ["B", 0.0839, 0.9117, 0.8458], ["B", 0.5828, 0.167, 0.3382], ["O", 0.4927, 0.3444, 0.75], ["O", 0.9343, 0.4724, 0.7335], ["O", 0.6269, 0.8292, 0.3936], ["B", 0.209, 0.4496, 0.0187], ["O", 0.2525, 0.6805, 0.2763], ["N", 0.5719, 0.9368, 0.1678], ["O", 0.174, 0.2521, 0.3163], ["B", 0.5567, 0.8776, 0.0575], ["O", 0.7648, 0.0662, 0.4022], ["O", 0.7224, 0.2259, 0.7275], ["O", 0.7586, 0.5691, 0.7302], ["B", 0.1067, 0.0547, 0.7055], ["B", 0.614, 0.4701, 0.1383], ["N", 0.2116, 0.8476, 0.4761], ["N", 0.4444, 0.0261, 0.5821], ["B", 0.5201, 0.1783, 0.9845], ["B", 0.5368, 0.069, 0.5167], ["O", 0.6991, 0.534, 0.0875], ["Hf", 0.275, 0.0197, 0.5454], ["N", 0.2835, 0.3007, 0.7656], ["B", 0.5954, 0.067, 0.1354], ["O", 0.7104, 0.5367, 0.5425], ["B", 0.462, 0.9085, 0.2263], ["O", 0.619, 0.4697, 0.3819], ["B", 0.6793, 0.5526, 0.4328], ["B", 0.9651, 0.9077, 0.5663], ["B", 0.8128, 0.3478, 0.957], ["N", 0.0279, 0.3341, 0.1887], ["O", 0.8543, 0.074, 0.7554], ["O", 0.3888, 0.3857, 0.2143], ["N", 0.108, 0.0248, 0.8271], ["B", 0.9084, 0.9932, 0.6925], ["O", 0.3662, 0.3418, 0.404], ["O", 0.1298, 0.49, 0.0947], ["N", 0.1908, 0.1264, 0.6554], ["N", 0.7769, 0.4318, 0.8747], ["B", 0.9346, 0.3029, 0.1176], ["B", 0.3355, 0.4073, 0.3136], ["O", 0.1785, 0.4041, 0.9184], ["B", 0.4403, 0.9736, 0.6897], ["B", 0.3208, 0.8194, 0.6748], ["O", 0.0789, 0.5045, 0.5989], ["B", 0.5137, 0.8029, 0.4075], ["O", 0.9822, 0.7008, 0.3366], ["O", 0.607, 0.2734, 0.3733], ["B", 0.9346, 0.1088, 0.1949], ["O", 0.5119, 0.5971, 0.8492], ["B", 0.454, 0.567, 0.7559], ["N", 0.059, 0.8079, 0.8536], ["O", 0.3232, 0.2473, 0.571], ["N", 0.0212, 0.9939, 0.6405], ["O", 0.1317, 0.2182, 0.8766], ["O", 0.5472, 0.1187, 0.8824], ["O", 0.8015, 0.9, 0.9584], ["O", 0.8943, 0.0036, 0.2077], ["N", 0.3283, 0.9221, 0.7122], ["O", 0.7402, 0.7047, 0.9622], ["B", 0.5546, 0.0015, 0.8686], ["B", 0.7441, 0.096, 0.5092], ["B", 0.105, 0.8739, 0.4126], ["O", 0.3641, 0.9166, 0.1625], ["B", 0.7931, 0.8061, 0.6753], ["B", 0.0163, 0.5425, 0.688], ["N", 0.1997, 0.0795, 0.0116], ["Hf", 0.575, 0.632, 0.996], ["O", 0.4865, 0.7193, 0.4862], ["O", 0.8935, 0.3859, 0.0396], ["N", 0.7162, 0.0599, 0.0735], ["O", 0.7601, 0.7225, 0.6003], ["O", 0.5039, 0.12, 0.0811], ["O", 0.2596, 0.0822, 0.3934], ["B", 0.262, 0.2248, 0.6712], ["B", 0.8275, 0.4888, 0.7774], ["B", 0.7983, 0.1528, 0.6883], ["B", 0.6224, 0.3734, 0.319]]}, "structure_after_r2scan": {"lattice_angstrom": [[12.0, 0.024, 0.404], [0.024, 11.432, 0.041], [0.404, 0.041, 11.769]], "sites_fractional": [["O", 0.1135, 0.8908, 0.317], ["O", 0.6371, 0.1116, 0.2457], ["N", 0.2157, 0.6161, 0.4756], ["B", 0.9852, 0.6212, 0.2618], ["O", 0.5271, 0.0802, 0.4166], ["B", 0.4281, 0.6929, 0.6007], ["B", 0.7408, 0.8402, 0.8917], ["O", 0.709, 0.6275, 0.3901], ["O", 0.0489, 0.5209, 0.2563], ["O", 0.9947, 0.6437, 0.9239], ["O", 0.006, 0.1271, 0.2338], ["B", 0.2518, 0.6027, 0.3546], ["B", 0.2012, 0.0755, 0.0884], ["O", 0.2339, 0.0484, 0.1898], ["B", 0.2353, 0.7296, 0.5275], ["B", 0.1874, 0.507, 0.5385], ["O", 0.5171, 0.9249, 0.7738], ["B", 0.1198, 0.134, 0.8924], ["N", 0.5423, 0.4838, 0.0715], ["B", 0.723, 0.7456, 0.3933], ["B", 0.7223, 0.9951, 0.9729], ["O", 0.6357, 0.0844, 0.579], ["O", 0.062, 0.6454, 0.7295], ["O", 0.544, 0.7462, 0.0425], ["O", 0.2835, 0.4955, 0.3119], ["B", 0.3159, 0.3204, 0.4831], ["N", 0.8191, 0.8129, 0.3672], ["O", 0.6474, 0.407, 0.2346], ["B", 0.3899, 0.3597, 0.7447], ["O", 0.3846, 0.4818, 0.7366], ["O", 0.3555, 0.4561, 0.0107], ["O", 0.5101, 0.2599, 0.9678], ["B", 0.1977, 0.3206, 0.8375], ["Hf", 0.2791, 0.8638, 0.2846], ["B", 0.7692, 0.1948, 0.0446], ["O", 0.8023, 0.1892, 0.5707], ["O", 0.9293, 0.6536, 0.1705], ["N", 0.8378, 0.9217, 0.6357], ["Hf", 0.8688, 0.6134, 0.0275], ["B", 0.2204, 0.1163, 0.2903], ["Hf", 0.6123, 0.3433, 0.8564], ["Hf", 0.7381, 0.9549, 0.2954], ["B", 0.0861, 0.444, 0.1743], ["N", 0.7407, 0.2907, 0.9744], ["O", 0.7239, 0.8108, 0.7797], ["B", 0.0661, 0.2278, 0.2307], ["B", 0.4315, 0.4378, 0.091], ["N", 0.8698, 0.2054, 0.1095], ["O", 0.2508, 0.4086, 0.524], ["N", 0.4436, 0.8565, 0.339], ["N", 0.6272, 0.9125, 0.9467], ["N", 0.9893, 0.8496, 0.4806], ["B", 0.739, 0.6275, 0.631], ["O", 0.4895, 0.6503, 0.6861], ["B", 0.0463, 0.7014, 0.8332], ["N", 0.309, 0.7215, 0.6255], ["B", 0.9272, 0.781, 0.3999], ["B", 0.0809, 0.9265, 0.8401], ["B", 0.5856, 0.1559, 0.3443], ["O", 0.4893, 0.3092, 0.7497], ["O", 0.9435, 0.475, 0.7499], ["O", 0.6273, 0.8192, 0.3931], ["B", 0.2422, 0.4449, 0.0081], ["O", 0.2597, 0.6957, 0.2835], ["N", 0.5909, 0.9188, 0.1638], ["O", 0.1656, 0.2209, 0.286], ["B", 0.5836, 0.8559, 0.0558], ["O", 0.7626, 0.0667, 0.4158], ["O", 0.7209, 0.2847, 0.7377], ["O", 0.7927, 0.5995, 0.7238], ["B", 0.0876, 0.0672, 0.6944], ["B", 0.6314, 0.4806, 0.1464], ["N", 0.2075, 0.8472, 0.489], ["N", 0.4463, 0.0081, 0.5941], ["B", 0.4988, 0.1474, 0.9985], ["B", 0.5386, 0.0606, 0.5318], ["O", 0.7116, 0.5628, 0.1101], ["Hf", 0.286, 0.0138, 0.5404], ["N", 0.2813, 0.296, 0.7469], ["B", 0.6015, 0.065, 0.137], ["O", 0.6873, 0.5418, 0.5744], ["B", 0.4779, 0.8891, 0.2211], ["O", 0.596, 0.4597, 0.4271], ["B", 0.6625, 0.5458, 0.463], ["B", 0.9484, 0.9202, 0.5721], ["B", 0.8072, 0.3893, 0.9687], ["N", 0.0295, 0.3291, 0.1716], ["O", 0.833, 0.1123, 0.7505], ["O", 0.4025, 0.378, 0.1903], ["N", 0.0825, 0.0452, 0.8189], ["B", 0.884, 0.0223, 0.6908], ["O", 0.3633, 0.3161, 0.375], ["O", 0.1739, 0.4731, 0.1018], ["N", 0.1838, 0.1232, 0.6392], ["N", 0.7803, 0.4905, 0.8975], ["B", 0.9313, 0.3139, 0.1092], ["B", 0.3479, 0.3999, 0.2923], ["O", 0.2005, 0.4154, 0.908], ["B", 0.433, 0.9565, 0.7046], ["B", 0.3, 0.8166, 0.6961], ["O", 0.0928, 0.4881, 0.6079], ["B", 0.5125, 0.7983, 0.4114], ["O", 0.983, 0.6815, 0.3615], ["O", 0.5987, 0.2663, 0.3794], ["B", 0.9103, 0.1095, 0.1776], ["O", 0.5522, 0.5274, 0.8308], ["B", 0.4736, 0.5515, 0.7517], ["N", 0.0843, 0.8159, 0.8405], ["O", 0.3335, 0.2259, 0.5541], ["N", 0.9982, 0.0153, 0.6378], ["O", 0.1086, 0.2467, 0.8539], ["O", 0.4861, 0.0658, 0.9127], ["O", 0.8115, 0.9379, 0.9206], ["O", 0.8603, 0.004, 0.1917], ["N", 0.3171, 0.9207, 0.7337], ["O", 0.7602, 0.7325, 0.9612], ["B", 0.5396, 0.9682, 0.8766], ["B", 0.7358, 0.1131, 0.5192], ["B", 0.102, 0.8629, 0.4279], ["O", 0.3899, 0.8904, 0.153], ["B", 0.7662, 0.8287, 0.6716], ["B", 0.031, 0.5369, 0.6963], ["N", 0.1663, 0.1074, 0.9953], ["Hf", 0.62, 0.6128, 0.9674], ["O", 0.482, 0.7195, 0.4985], ["O", 0.8954, 0.41, 0.0429], ["N", 0.7007, 0.0874, 0.0473], ["O", 0.7398, 0.7415, 0.5947], ["O", 0.4977, 0.1116, 0.1099], ["O", 0.2671, 0.0608, 0.3764], ["B", 0.2608, 0.2165, 0.6564], ["B", 0.8405, 0.517, 0.7887], ["B", 0.7832, 0.1992, 0.6888], ["B", 0.6141, 0.3782, 0.3433]]}, "run_times": ["r²SCAN and HSE06 on the channel's crystal in our DFT code (8 atoms): 8 s on 16 vCPUs (Intel Xeon).", "melt, quench and vibrations of the glass with PET-MAD, 6 runs (134 atoms): 1,932 to 4,497 s each on 4 vCPUs (AMD EPYC, Intel Xeon).", "r²SCAN relaxation of the glass in our DFT code, 6 runs (134 atoms): 381 to 824 s each on 16 vCPUs (AMD EPYC, Intel Xeon).", "levels of the glass in our DFT code, once with HSE06 and twice with dielectric-dependent PBE0, 6 runs (134 atoms): 260 to 467 s each on 16 vCPUs (AMD EPYC).", "melt and quench of the insulator on the channel with PET-MAD, 10 runs (305 atoms): 695 to 1,688 s each on 16 vCPUs (AMD EPYC, Intel Xeon).", "r²SCAN relaxation of the stack in our DFT code, 10 runs (401 atoms): 182 to 498 s each on 16 vCPUs (AMD EPYC, Intel Xeon)."]}